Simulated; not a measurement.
{"formula": "Cs2K2TeO5", "space_group": "P4_2/mnm", "property": "lattice thermal conductivity", "of": {"temperature_K": 300}, "method": {"name": "the phonons' Boltzmann equation with three-phonon, four-phonon and isotope scattering, and wave-like tunnelling between branches, on forces from r²SCAN", "program": "The DFT code, phono3py 4.13 and FourPhonon 1.3, with our own scripts for the force constants", "known_error": "In our test of r²SCAN near 300 K on 7 crystals with such strongly damped phonons, it was typically a factor of 1.4 from the measured value, and mostly too low."}, "notes": ["The conductivity is a mean over directions, for the perfect lattice as it is at 0 K, whether or not that survives to this temperature.", "The force constants were fitted to the forces in 36 randomly displaced supercells, with Born charges found by perturbation theory with r²SCAN.", "The strongest bonds set the cubic forces' share, which says little of a loosely held atom.", "The carriers' medians are weighted by the heat that each mode carries, and that of the free path needn't be the product of the other two. These medians follow whichever modes still carry the heat, so more scattering can raise them.", "Branches are counted from the lowest at each wavevector.", "The phonons' mesh has 125 wavevectors, and a listed mode's share of the heat is that of all its equivalent wavevectors together. The modes nearest Γ also stand for the longer waves that the mesh misses, so their shares, and those of the lowest frequencies, depend on the mesh.", "Tunnelling between branches is in the conductivity, and is left out of the shares of the heat and of the medians.", "An element's sites are numbered in the order in which the structure lists them.", "Wavevectors q are in the reciprocal axes of the conventional cell.", "The values leave out spin–orbit coupling.", "The remaining notes are on the crystal's structure and ground state.", "The gap in r²SCAN is typically 20 to 30% too narrow, by our tests."], "caution": "Some of these results are doubtful; see the notes after them.", "values": {"conductivity_W_per_m_K": 0.78, "conductivity_by_axis_W_per_m_K": {"a": 0.68, "b": 0.68, "c": 0.98}, "isotopically_pure_conductivity_W_per_m_K": 0.79, "conductivity_in_100_nm_grains_W_per_m_K": 0.71, "conductivity_by_axis_within_one_100_nm_grain_W_per_m_K": {"a": 0.62, "b": 0.62, "c": 0.88}, "frequency_below_which_heat_is_carried_in_100_nm_grains_cm-1": {"50%": 37, "90%": 373}, "percent_of_heat_by_the_lowest_three_branches_in_100_nm_grains": 40, "lattice_thermal_diffusivity_mm2_per_s": 0.45, "isochoric_heat_capacity_MJ_per_m3_K": 1.74, "heat_carriers": {"median_free_path_nm": 8.7, "median_speed_km_per_s": 1.6, "median_lifetime_ps": 5.3, "percent_of_heat_capacity_that_carries_half_the_heat": 0.89}, "frequency_below_which_heat_is_carried_cm-1": {"50%": 35, "90%": 232}, "percent_of_heat_by_frequency_cm-1": {"0 to 100": 82, "100 to 200": 8, "200 to 300": 1, "300 to 400": 2, "400 to 500": 2, "500 to 600": 1, "600 to 700": 5}, "percent_of_heat_by_branch": {"1": 20, "2": 17, "3": 6, "4": 15, "5": 4, "6": 1, "7 to 120": 36}, "modes_that_carry_the_most_heat": [{"branch": 4, "at": "q = (1/5, 0, 1/5)", "equivalent_wavevectors": 8, "frequency_cm-1": 38, "speed_km_per_s": 3.0, "lifetime_ps": 7.1, "percent_of_heat": 6.0}, {"branch": 2, "at": "q = (1/5, 0, 0)", "equivalent_wavevectors": 4, "frequency_cm-1": 16, "speed_km_per_s": 2.0, "lifetime_ps": 19, "percent_of_heat": 4.7}, {"branch": 1, "at": "q = (1/5, 0, 1/5)", "equivalent_wavevectors": 8, "frequency_cm-1": 18, "speed_km_per_s": 1.9, "lifetime_ps": 13, "percent_of_heat": 4.4}, {"branch": 4, "at": "q = (0, 0, 1/5)", "equivalent_wavevectors": 2, "frequency_cm-1": 31, "speed_km_per_s": 3.9, "lifetime_ps": 9.6, "percent_of_heat": 3.9}, {"branch": 2, "at": "q = (1/5, 0, 1/5)", "equivalent_wavevectors": 8, "frequency_cm-1": 22, "speed_km_per_s": 2.0, "lifetime_ps": 9.2, "percent_of_heat": 3.6}, {"branch": 1, "at": "q = (1/5, 0, 0)", "equivalent_wavevectors": 4, "frequency_cm-1": 11, "speed_km_per_s": 1.5, "lifetime_ps": 27, "percent_of_heat": 3.4}, {"branch": 4, "at": "q = (1/5, 1/5, 0)", "equivalent_wavevectors": 4, "frequency_cm-1": 33, "speed_km_per_s": 3.0, "lifetime_ps": 7.4, "percent_of_heat": 3.1}, {"branch": 5, "at": "q = (1/5, 1/5, 1/5)", "equivalent_wavevectors": 8, "frequency_cm-1": 42, "speed_km_per_s": 2.3, "lifetime_ps": 5.4, "percent_of_heat": 2.5}], "heat_capacity_weighted_anharmonic_linewidth_percent_of_frequency": 4.3, "cubic_forces_at_classical_thermal_displacements_percent_of_harmonic": 18, "four_phonon_percent_of_heat_carrying_phonons_scattering": 12, "tunnelling_percent_of_conductivity": 32}, "structure": {"cell": {"a": 9.178, "c": 9.624}, "sites": [["Cs", "4d", 0, 0.5, 0.25], ["Cs", "4f", 0.165, 0.165, 0], ["K", "8j", 0.3754, 0.3754, 0.2168], ["Te", "4g", 0.3098, 0.6902, 0], ["O", "4g", 0.1655, 0.8345, 0], ["O", "8i", 0.2314, 0.4992, 0], ["O", "8j", 0.1778, 0.1778, 0.3001]], "relaxed_in": "r²SCAN", "starting_structure": "a measured one from the Crystallography Open Database"}, "ground_state": {"method": "r²SCAN", "program": "dft", "energy_above_hull_meV_per_atom": 0, "magnetic_order": "none"}, "notes_on_the_results": {"notes": ["The conductivity would be 11% higher without four-phonon scattering, and unchanged in the relaxation-time approximation.", "Our own correction for the longest sound waves, which phono3py's mesh samples poorly, gives 11% of the conductivity.", "The grains' walls are taken to scatter every phonon. The conductivity in grains includes 0.25 W/(m K) of tunnelling, which was calculated again with the walls' scattering added to the modes' widths. The values by axis within one grain include tunnelling.", "Tunnelling isn't calculated again for the mean values without four-phonon scattering and with one isotope of each element, but is held at 0.25 W/(m K).", "By the fitted force constants, the lowest optical mode at Γ is 20 cm⁻¹, with 78% of its kinetic energy on Cs (55% on Cs2 and 22% on Cs1) and 13% on O; and the lowest mode of the waves that double the cell, at X, is 26 cm⁻¹, moving the atoms mostly perpendicular to c, with 57% of its kinetic energy on Cs (34% on Cs2 and 24% on Cs1), 19% on Te, 13% on O and 11% on K. Under 40 cm⁻¹ the fit can be off by tens of cm⁻¹, and can hide a weak instability. A mode can be low because its atoms are heavy, so these shares needn't show which atom is held most loosely.", "At 300 K its phonons are strongly damped. Heat then also shifts their frequencies, which is left out, and can change the value by a third or more.", "A separate calculation of its harmonic spectrum, by frozen waves, found no imaginary mode at its own wavevectors."]}, "run_times": {"this_property": ["Drawing of randomly displaced supercells: 3 s on 4 vCPUs (AMD EPYC).", "r²SCAN single point, 40 runs: from 11 s (120 atoms, 1 k-point) to 81 s (200 atoms, 4 k-points) on 16 vCPUs, summing to 19 min.", "r²SCAN DFPT permittivity and Born charges with their ground state (40 atoms, 3×3×3 k-mesh, further k-points of its own for the field's response): 27 s on 16 vCPUs (AMD EPYC).", "phono3py and FourPhonon, phonon Boltzmann transport with three-phonon scattering and randomly sampled four-phonon processes, after a fit of force constants to given forces (40 atoms, 125 three-phonon q-points): 4.2 min on 16 vCPUs (AMD EPYC).", "Together these used 6.3 vCPU-hours."]}}